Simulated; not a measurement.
{"formula": "Mg2PdZn", "space_group": "Cmcm", "property": "relaxed structure and formation energy", "method": {"name": "r²SCAN", "program": "dft", "known_error": "On alloys and other crystals with few anions or none in our tests, it missed measured formation enthalpies by 0.05 eV per atom and volumes by 1.5% on average. Its competing phases and elements may have used one too. Put on one zero, their energies agreed within 0.13 meV per atom in nine of ten, but about one magnetic run in fifty ended in another state."}, "notes": ["A learned potential took the relaxation's first steps, and DFT finished it. No distortion of lower symmetry was looked for, except any that an order of spins or orbitals brings, so the crystal may be unstable against one.", "The hull is built from a list of measured and predicted phases of these elements, in the same method. Most of those were relaxed by a learned potential and then loosely by DFT, which in a few left the potential's cell as it was.", "In our tests the cohesive energies of 22 transition metals missed by 0.4 eV per atom on average, and a compound carries its elements' errors in proportion.", "The states at the Fermi level are averaged over about 0.1 eV."], "values": {"formation_energy_eV_per_atom": -0.472, "energy_above_hull_meV_per_atom": 0, "cohesive_energy_eV_per_atom": 2.72, "band_gap_eV": 0.0, "states_at_fermi_level_per_eV_per_atom": 0.34, "unenhanced_sommerfeld_coefficient_mJ_per_K2_per_mol_of_atoms": 0.8, "density_g_per_cm3": 5.37, "volume_Å3_per_atom": 17.03, "magnetic_order": "none", "dimensions_of_bonding": 3, "is_polar": false, "nearest_neighbours_Å": {"Zn–Zn": 2.48, "Pd–Zn": 2.56, "Mg–Pd": 2.66}, "neighbours": {"Mg": "4 Pd (1 at 2.66, 1 at 2.81 and 2 at 2.90 Å), 5 Mg (1 at 2.98, 2 at 3.00 and 2 at 3.24 Å) and 4 Zn (2 at 3.01 and 2 at 3.05 Å)", "Pd": "2 Zn at 2.56 Å and 8 Mg (2 at 2.66, 2 at 2.81 and 4 at 2.90 Å)", "Zn": "2 Zn at 2.48 Å, 2 Pd at 2.56 Å and 8 Mg (4 at 3.01 and 4 at 3.05 Å) [icosahedron]"}, "shortest_distances_of_other_pairs_Å": {"Pd–Pd": 3.4}, "lowest_mixture_of_other_formulas": [{"formula": "Mg2Pd", "space_group": "Fd-3m", "share_of_atoms": 0.5, "formation_energy_eV_per_atom": -0.528, "structure_is_from": "the Materials Project"}, {"formula": "Mg2PdZn3", "space_group": "R-3m", "share_of_atoms": 0.5, "formation_energy_eV_per_atom": -0.409, "structure_is_from": "Alexandria"}], "energy_above_that_mixture_meV_per_atom": -4}, "structure": {"cell": {"a": 8.066, "b": 6.798, "c": 4.97}, "sites": [["Mg", "8g", 0.1848, 0.3469, 0.25], ["Pd", "4c", 0, 0.6708, 0.25], ["Zn", "4a", 0, 0, 0]], "relaxed_in": "r²SCAN", "before_relaxation": {"source": "a guess, made by putting other elements into another crystal's structure, and relaxing or resizing it with learned potentials", "space_group": "Cmcm", "cell": {"a": 8.081, "b": 6.785, "c": 4.961}, "sites": [["Mg", "8g", 0.185, 0.3469, 0.25], ["Pd", "4c", 0, 0.6713, 0.25], ["Zn", "4a", 0, 0, 0]]}}, "notes_on_the_results": {"notes": ["The formation energy is relative to hcp Mg, fcc Pd (ferromagnetic in r²SCAN, unlike the real metal; the moments lower it by about 10 meV per atom) and hcp Zn.", "Learned potentials relaxed some other structures of this formula and put them higher, and DFT didn't calculate them, so one may still be lower. The nearest are in space groups P4/mmm and Fm-3m, and are estimated to lie about 55 and 55 meV per atom higher.", "The relaxed crystal is itself among the listed phases, one built by analogy with a form of Mg₂RhZn.", "No lower state came from starting with parallel spins."]}, "run_times": {"relaxation_and_ground_state": ["The learned potential PET-MAD, first guess at the structure, which DFT may not use (8 atoms): 9 s on 4 vCPUs (Intel Xeon).", "r²SCAN single point, 5 runs (8 atoms): from 10 s (105 k-points, spin-polarised) to 19 s (600 k-points) on 4 vCPUs (AMD EPYC), summing to 68 s.", "r²SCAN relaxation, 2 runs (8 atoms): 9 s (288 k-points, 5 steps) and 19 s (600 k-points, 4 steps) on 16 vCPUs (AMD EPYC).", "r²SCAN single point with band energies (8 atoms, 336 k-points, bands at 275 k-points): 11 s on 16 vCPUs (AMD EPYC).", "Together these used 16 vCPU-minutes."]}}